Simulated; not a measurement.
{"formula": "CaSO4", "space_group": "P6_422", "property": "lattice thermal conductivity", "of": {"temperature_K": 600}, "method": {"name": "the phonons' Boltzmann equation with three-phonon, four-phonon and isotope scattering, and wave-like tunnelling between branches, on forces from r²SCAN", "program": "The DFT code, and phono3py 4.13, with our own scripts for the force constants, the four-phonon rates and the isotopes' scattering", "known_error": "In our test of r²SCAN near 300 K on 7 crystals with such strongly damped phonons, it was typically a factor of 1.4 from the measured value, and mostly too low. Our first tests had four-phonon rates from the quartic constants alone. With this record's method, on r²SCAN's or r²SCAN+rVV10's forces from the DFT code, 68 crystals' conductivities near 300 K lay a median of 12% above their measured values, and missed them by a factor of 1.3 on average. Most of those have no molecular ion."}, "notes": ["The conductivity is a mean over directions, for the perfect lattice as it is at 0 K, whether or not that survives to this temperature.", "The force constants were fitted to the forces in 78 randomly displaced supercells, with Born charges found by perturbation theory with r²SCAN.", "The strongest bonds set the cubic forces' share, which says little of a loosely held atom.", "The carriers' medians are weighted by the heat that each mode carries, and that of the free path needn't be the product of the other two. These medians follow whichever modes still carry the heat, so more scattering can raise them.", "Branches are counted from the lowest at each wavevector.", "The phonons' mesh has 441 wavevectors, and a listed mode's share of the heat is that of all its equivalent wavevectors together. The modes nearest Γ also stand for the longer waves that the mesh misses, so their shares, and those of the lowest frequencies, depend on the mesh. The four-phonon rates are sampled at random, so the lifetime and share of a mode that is scattered mostly that way can be far off.", "Tunnelling between branches is in the conductivity, and is left out of the shares of the heat and of the medians.", "The grains' walls are taken to scatter every phonon. The values by axis within one grain have the bulk crystal's tunnelling.", "Wavevectors q are in the reciprocal axes of the conventional cell.", "The remaining notes are on the crystal's structure and ground state.", "A real form can lie above another if it is made at high pressure or temperature. DFT can also misrank two forms, as r²SCAN puts rutile above anatase, and hcp Co above bcc.", "The gap in r²SCAN is typically 20 to 30% too narrow, by our tests."], "caution": "Some of these results are doubtful; see the notes after them.", "structure": {"cell": {"a": 6.987, "c": 6.28}, "sites": [["Ca", "3c", 0.5, 0, 0], ["S", "3d", 0.5, 0, 0.5], ["O", "12k", 0.1363, 0.4472, 0.6917]], "relaxed_in": "r²SCAN", "starting_structure": "a measured one from the Crystallography Open Database"}, "values": {"conductivity_W_per_m_K": 1.6, "conductivity_by_axis_W_per_m_K": {"a": 1.4, "b": 1.4, "c": 2.1}, "isotopically_pure_conductivity_W_per_m_K": 1.6, "conductivity_in_100_nm_grains_W_per_m_K": 1.5, "conductivity_by_axis_within_one_100_nm_grain_W_per_m_K": {"a": 1.3, "b": 1.3, "c": 1.9}, "frequency_below_which_heat_is_carried_in_100_nm_grains_cm-1": {"50%": 64, "90%": 223}, "percent_of_heat_by_the_lowest_three_branches_in_100_nm_grains": 59, "lattice_thermal_diffusivity_mm2_per_s": 0.68, "isochoric_heat_capacity_MJ_per_m3_K": 2.41, "heat_carriers": {"median_free_path_nm": null, "median_speed_km_per_s": 3.1, "median_lifetime_ps": null, "percent_of_heat_capacity_that_carries_half_the_heat": null}, "frequency_below_which_heat_is_carried_cm-1": {"50%": 63, "90%": 197}, "percent_of_heat_by_frequency_cm-1": {"0 to 50": 30, "50 to 100": 46, "100 to 150": 8, "150 to 200": 7, "200 to 250": 2, "250 to 300": 2, "300 to 350": 0, "350 to 400": 0, "400 to 450": 1, "450 to 500": 0, "over 500": 5}, "percent_of_heat_by_branch": {"1": 24, "2": 28, "3": 12, "4": 13, "5": 1, "6": 1, "7 to 54": 20}, "modes_that_carry_the_most_heat": [{"branch": 2, "at": "q = (1/7, 0, 0)", "equivalent_wavevectors": 6, "frequency_cm-1": 28, "speed_km_per_s": 3.5, "lifetime_ps": null, "percent_of_heat": null}, {"branch": 4, "at": "q = (1/7, 0, 1/9)", "equivalent_wavevectors": 12, "frequency_cm-1": 63, "speed_km_per_s": 6.0, "lifetime_ps": null, "percent_of_heat": null}, {"branch": 3, "at": "q = (1/7, 0, 0)", "equivalent_wavevectors": 6, "frequency_cm-1": 50, "speed_km_per_s": 6.1, "lifetime_ps": null, "percent_of_heat": null}, {"branch": 2, "at": "q = (0, 0, 1/9)", "equivalent_wavevectors": 2, "frequency_cm-1": 21, "speed_km_per_s": 3.5, "lifetime_ps": null, "percent_of_heat": null}, {"branch": 1, "at": "q = (0, 0, 1/9)", "equivalent_wavevectors": 2, "frequency_cm-1": 21, "speed_km_per_s": 3.5, "lifetime_ps": null, "percent_of_heat": null}, {"branch": 2, "at": "q = (1/7, 0, 1/9)", "equivalent_wavevectors": 12, "frequency_cm-1": 41, "speed_km_per_s": 4.0, "lifetime_ps": null, "percent_of_heat": null}, {"branch": 1, "at": "q = (1/7, 0, 1/9)", "equivalent_wavevectors": 12, "frequency_cm-1": 31, "speed_km_per_s": 2.6, "lifetime_ps": null, "percent_of_heat": null}, {"branch": 1, "at": "q = (2/7, 1/7, 1/9)", "equivalent_wavevectors": 24, "frequency_cm-1": 53, "speed_km_per_s": 3.8, "lifetime_ps": null, "percent_of_heat": null}], "heat_capacity_weighted_anharmonic_linewidth_percent_of_frequency": 5.4, "that_linewidth_without_four_phonon_scattering_percent": 3.1, "cubic_forces_at_classical_thermal_displacements_percent_of_harmonic": 19, "four_phonon_percent_of_heat_carrying_phonons_scattering": 18, "tunnelling_percent_of_conductivity": 32}, "ground_state": {"method": "r²SCAN", "program": "dft", "energy_above_hull_meV_per_atom": 13, "magnetic_order": "none"}, "notes_on_the_results": {"notes": ["The isotopes' scattering is by Tamura's formula, with each atom's density of modes from our own sum over 18,518 wavevectors, in place of phono3py's widths.", "The four-phonon rates are our own sum of the golden rule. Beside the quartic constants, their amplitude has the cubic ones in second order, which cancel much of the quartic term where stiff bonds swing.", "Resonances, which the three-phonon rates already count, are subtracted from the four-phonon ones, and a rate that then falls below zero is set to zero.", "In a piezoelectric crystal single modes' lifetimes are sensitive to the dynamical quadrupoles, which are left out. So the listed modes have no lifetimes or shares of the heat, and only the speed is given for the carriers.", "The conductivity would be 21% higher without four-phonon scattering, and unchanged in the relaxation-time approximation.", "Our own correction for the longest sound waves, which phono3py's mesh samples poorly, gives 9% of the conductivity.", "Tunnelling isn't calculated again for the mean values without four-phonon scattering, with one isotope of each element and in grains, but is held at 0.53 W/(m K).", "By the fitted force constants, the lowest optical mode at Γ is 42 cm⁻¹, moving the atoms mostly perpendicular to c, with 56% of its kinetic energy on O, 29% on S and 14% on Ca; and the lowest mode of the waves that double the cell, at M, is 28 cm⁻¹, moving the atoms mostly perpendicular to c, with 51% of its kinetic energy on O, 25% on S and 24% on Ca. Under 40 cm⁻¹ the fit can be off by tens of cm⁻¹, and can hide a weak instability.", "At 600 K its phonons are strongly damped. Heat then also shifts their frequencies, which is left out, and can change the value by a third or more.", "A separate calculation of its harmonic spectrum, by frozen waves, found no imaginary mode at its own wavevectors.", "The remaining notes are on the crystal's structure and ground state.", "The crystal's relaxation began in space group C222 with 18 atoms in the primitive cell, and ended within 0.03 Å of the higher symmetry of space group P6_422.", "The crystal lies 13 meV per atom above another structure of this formula, a measured one (COD 9017811) in space group Cmcm."]}, "run_times": {"this_property": ["Drawing of randomly displaced supercells: 2 s on 4 vCPUs (AMD EPYC).", "r²SCAN single point, 36 runs: from 11 s (54 atoms, 2 k-points) to 30 s (90 atoms, 2 k-points) on 4 vCPUs (AMD EPYC), summing to 13 min.", "r²SCAN single point, 46 runs: from 8 s (72 atoms, 4 k-points) to 25 s (90 atoms, 2×2×2 k-mesh) on 16 vCPUs (AMD EPYC), summing to 9.7 min.", "r²SCAN DFPT permittivity and Born charges with their ground state (18 atoms, 4×4×4 k-mesh, further k-points of its own for the field's response): 11 s on 16 vCPUs (AMD EPYC).", "phono3py and our own script, phonon Boltzmann transport with three-phonon scattering and randomly sampled four-phonon processes, after a fit of force constants to given forces (18 atoms, 441 three-phonon q-points): 11 min on 16 vCPUs (AMD EPYC).", "Together these used 6.5 vCPU-hours."]}}